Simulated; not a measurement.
{"formula": "BeSe", "space_group": "F-43m", "property": "point defect", "of": {"defect": "N on Se's site"}, "method": {"name": "HSE06 supercell at one k-point, with the atoms held where r²SCAN left them after a search in PBEsol, and corrected for its size", "program": "VASP 6.6.1, with our DFT code for the band gap and the permittivities, and pydefect 0.10.1 for the correction", "known_error": "Only two deep acceptors' levels were checked, which were 0.06 and 0.13 eV deeper than measured."}, "notes": ["Charges from +1 to −1 were calculated, in a supercell of 54 atoms whose images lie 11.0 Å apart. There, at one mean-value k-point, away from Γ, VASP relaxed seven defect structures with PBEsol, and then, with r²SCAN, the best at each charge that the defect held. A relaxation stops, often at its first step in the second functional, once it is predicted to gain under 4 meV more in the first or 8 meV in the second, and that gain is counted. One that runs out of steps may have up to 50 meV left. The size correction (after Kumagai and Oba) uses a static permittivity of 7.5.", "Only the nearest neighbours are listed, so longer bonds may be left out.", "The remaining notes are on the crystal's structure and ground state.", "The gap in r²SCAN is typically 20 to 30% too narrow, by our tests."], "caution": "Some of these results are doubtful; see the notes after them.", "values": {"host_band_gap_eV": 3.49, "stable_charges": [0, -1], "transition_levels": [{"charges": "0/-1", "above_valence_band_eV": 0.2, "below_conduction_band_eV": 3.29, "kind": "shallow acceptor"}]}, "structure": {"cell": {"a": 5.162}, "sites": [["Be", "4a", 0, 0, 0], ["Se", "4c", 0.25, 0.25, 0.25]], "relaxed_in": "r²SCAN", "starting_structure": "a calculated one from the Materials Project"}, "ground_state": {"method": "r²SCAN", "program": "our DFT code", "energy_above_hull_meV_per_atom": 0, "magnetic_order": "none"}, "notes_on_the_results": {"notes": ["VASP then ran HSE06 on two of the defect's structures and on the perfect cell, with the atoms held. Those are the states that were stable in r²SCAN or might become so, and the hybrid hasn't tested any other charge. The valence-band top is the perfect cell's highest level, moved by r²SCAN's step from its k-point to the true top, and the gap of 3.5 eV is HSE06's by our DFT code.", "As the Fermi level rises through the gap, the defect's charge goes from 0 to −1. (0/−1) is shallow: no deeper state of its hole was found, and a hydrogen-like model with a calculated band mass of 0.84 free-electron masses binds it by roughly 0.2 eV. No positive state was found to be stable in the gap.", "Counting from the valence-band top, the study from r²SCAN's energies, in the same gap, has (0/−1) shallow, about 0.2 eV from the valence-band top by a hydrogen-like model.", "At a charge of −1, it has 4 Be at 1.71 Å, where Se had 4 Be at 2.24 Å.", "In HSE06 some of the charge is in a band at a charge of 0, so that state is left out.", "These further numbers aren't settled. A state at a charge of 0 isn't counted, since some of the charge is in a band. If it is counted, then by HSE06's own states, at 0 and −1, (0/−1) lies 0.36 eV above the valence-band top. The energy of so spread a hole depends on the cell. At its one k-point, the perfect crystal's highest filled level lies 0.13 eV below the valence-band top, and the hole gains up to 0.14 eV by exchange with itself.", "A shallow level's depth isn't the hybrid's own, since the model takes its mass and permittivity from the study in r²SCAN. HSE06 often makes so wide a gap too narrow, by a few tenths of an eV or, in the widest, by over 2 eV, so levels may lie further from one edge or both than is given, and one just inside the true gap may be missed."]}, "run_times": {"this_property": ["Our DFT code, r²SCAN single point (2 atoms, 7×7×7 k-mesh): 6 s on 4 vCPUs (Intel Xeon).", "Our DFT code, HSE06 single point with band energies (2 atoms, 5×5×5 k-mesh, bands at 2 k-points): 7 s on 16 vCPUs (Intel Xeon).", "Our DFT code, r²SCAN single point with band energies (2 atoms, 8×8×8 k-mesh, bands at 4 k-points): 5 s on 4 vCPUs (Intel Xeon).", "Our DFT code, r²SCAN DFPT Γ-point phonons, permittivity and Born charges with their ground state (2 atoms, 7×7×7 k-mesh, 7×7×7 k-mesh for the density and further k-points of its own for the field's response): 4 s on 4 vCPUs (AMD EPYC).", "pydefect, finite-size charge corrections, 7 runs: 2 s each on 4 vCPUs (AMD EPYC), summing to 14 s.", "Its runs, timed or not, include those on the perfect crystal, and the semilocal search for the defect's structures."]}}